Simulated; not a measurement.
{"formula": "La3Au3Zn", "space_group": "C2/m", "property": "electric field gradients and quadrupole couplings", "method": {"name": "r²SCAN", "program": "dft", "known_error": "These runs use's own PAW data, which differ from the ground state's."}, "notes": ["The gradients are for atoms at rest. Vzz is the tensor's principal value of largest size. A coupling is the size of eQVzz/h, for the isotope's tabulated quadrupole moment Q (Stone, IAEA, INDC(NDS)-0833, 2021). A site's number counts its element's sites in the structure's order.", "Spin–orbit coupling is left out, which can move the gradients at and beside Au. In our tests it moved some heavy elements' by next to nothing, and Bi's in Bi₂Se₃ by over half.", "At La1, La2, La3 and Zn, a coarser mesh of k-points may change the gradient by up to a quarter, or by 0.04 × 10²¹ V/m² where it is small."], "caution": "Some of these results are doubtful; see the notes after them.", "values": {"sites": {"La1": {"Vzz_1e21_V_per_m2": -4.94, "asymmetry": 0.95, "isotope": "139La", "quadrupole_coupling_size_MHz": 24.6, "highest_NQR_line_MHz": 4.77}, "La2": {"Vzz_1e21_V_per_m2": 5.86, "asymmetry": 0.26, "isotope": "139La", "quadrupole_coupling_size_MHz": 29.2, "highest_NQR_line_MHz": 6.21}, "La3": {"Vzz_1e21_V_per_m2": -5.74, "asymmetry": 0.66, "isotope": "139La", "quadrupole_coupling_size_MHz": 28.6, "highest_NQR_line_MHz": 5.85}, "Au1": {"Vzz_1e21_V_per_m2": 21.8, "asymmetry": 0.27, "Vzz_axis": "at 84° to its shortest bond (to Zn)", "isotope": "197Au", "quadrupole_coupling_size_MHz": 289, "highest_NQR_line_MHz": 146}, "Au2": {"Vzz_1e21_V_per_m2": 11.5, "asymmetry": 0.43, "Vzz_axis": "along b", "isotope": "197Au", "quadrupole_coupling_size_MHz": 152, "highest_NQR_line_MHz": 78.6}, "Au3": {"Vzz_1e21_V_per_m2": -16.7, "asymmetry": 0.6, "Vzz_axis": "at 14° to its shortest bond (to Zn)", "isotope": "197Au", "quadrupole_coupling_size_MHz": 220, "highest_NQR_line_MHz": 117}, "Zn": {"Vzz_1e21_V_per_m2": 5.09, "asymmetry": 0.29, "isotope": "67Zn", "quadrupole_coupling_size_MHz": 15.0, "highest_NQR_line_MHz": 4.43}}}, "structure": {"cell": {"a": 11.295, "b": 4.341, "c": 15.68, "beta": 109.4}, "sites": [["La", "4i", 0.0414, 0, 0.3936], ["La", "4i", 0.0984, 0, 0.9208], ["La", "4i", 0.2424, 0, 0.2343], ["Au", "4i", 0.3645, 0, 0.4511], ["Au", "4i", 0.3767, 0, 0.9223], ["Au", "4i", 0.4724, 0, 0.7623], ["Zn", "4i", 0.2578, 0, 0.6059]], "relaxed_in": "r²SCAN", "starting_structure": "a calculated one from the Alexandria database"}, "ground_state": {"method": "r²SCAN", "program": "dft", "energy_above_hull_meV_per_atom": 40, "magnetic_order": "none"}, "notes_on_the_results": {"notes": ["At Au2, a coarser mesh of k-points changes the gradient by 5%.", "By Löwdin's projections in the DFT code, Au1's d orbitals hold 9.62 electrons, and dxy + dx²−y² − (dxz + dyz)/2 − dz² is 0.00, with z along the axis of Vzz; Au2's d orbitals hold 9.58 electrons, and dxy + dx²−y² − (dxz + dyz)/2 − dz² is 0.00, with z along the axis of Vzz; Au3's d orbitals hold 9.59 electrons, and dxy + dx²−y² − (dxz + dyz)/2 − dz² is 0.00, with z along the axis of Vzz. These counts move charge from anions to cations, so they compare only between sites with like neighbours, and to about 0.03 electron. A positive imbalance makes Vzz more positive, but uneven p orbitals, which aren't counted, often outweigh it.", "The gradient at Au1, Au2 and Au3 is less sure than the known error says. Those of linear gold(I) were 11 to 38% too small, and those of square-planar gold(III) up to 1.9 mm/s off, most of all where the measured one is near zero.", "Where the asymmetry is near 1, Vzz's sign and axis say little."]}, "run_times": {"this_property": ["r²SCAN single point with electric field gradients (14 atoms, 576 k-points): 47 s on 16 vCPUs (Intel Xeon).", "r²SCAN single point with electric field gradients on a coarser k-mesh as a check (14 atoms, 288 k-points): 97 s on 4 vCPUs (Intel Xeon).", "r²SCAN single point (14 atoms, 288 k-points): 33 s on 16 vCPUs (AMD EPYC).", "Together these used 28 vCPU-minutes."]}}